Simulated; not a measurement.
{"formula": "Cs4Tl2O", "space_group": "R-3m", "property": "relaxed structure and formation energy", "method": {"name": "r²SCAN", "program": "our DFT code", "known_error": "On alloys and other crystals with few anions or none in our tests, it missed measured formation enthalpies by 0.05 eV per atom and volumes by 1.5% on average. Its competing phases and elements may have used one too. Put on one zero, their energies agreed within 0.13 meV per atom in nine of ten, but about one magnetic run in fifty ended in another state."}, "notes": ["A learned potential took the relaxation's first steps, and DFT finished it. No distortion of lower symmetry was looked for, except any that an order of spins or orbitals brings, so the crystal may be unstable against one.", "The values with spin–orbit coupling rest on a further run, with no atom moved and the spins started along c. All the others leave it out. In our tests on six compounds, our DFT code and VASP differed by 0.01 eV per atom on average in the coupling's effect on the formation energy.", "The hull is built from a list of measured and predicted phases of these elements, in the same method. Most of those were relaxed by a learned potential and then loosely by DFT, which in a few left the potential's cell as it was.", "Without spin–orbit coupling, which lowers free atoms of Tl, Pb, Bi and Po, the cohesive energy is too high.", "The states at the Fermi level are averaged over about 0.1 eV.", "A label such as Cs1 counts that element's sites, in the structure's order.", "The formation energy is relative to bcc Cs, hcp Tl and O₂ molecules.", "Our list of phases has no other structure of this formula, so none was compared.", "Its two gaps alone don't show whether spin–orbit coupling has inverted the bands."], "caution": "Some of these results are doubtful; see the notes after them.", "values": {"formation_energy_eV_per_atom": -0.603, "energy_above_hull_meV_per_atom": 2, "cohesive_energy_eV_per_atom": 1.99, "band_gap_eV": 0.0, "states_at_fermi_level_per_eV_per_atom": 0.36, "unenhanced_sommerfeld_coefficient_mJ_per_K2_per_mol_of_atoms": 0.85, "density_g_per_cm3": 5.46, "volume_Å3_per_atom": 41.51, "magnetic_order": "ferromagnetic", "kind_of_order_is_decided_in_this_method": false, "net_moment_μB_per_formula_unit": 0.67, "formation_energy_with_spin_orbit_eV_per_atom": -0.639, "band_gap_with_spin_orbit_eV": 0.26, "dimensions_of_bonding": 3, "is_polar": false, "nearest_neighbours_Å": {"Cs–O": 2.78, "Tl–Tl": 3.21}, "neighbours": {"Cs1": "2 O at 2.78 and 2.87 Å (81° apart)", "Cs2": "1 O at 2.82 Å, 3 Cs (1 at 3.91 and 2 at 4.01 Å) and 5 Tl (2 at 4.13, 2 at 4.23 and 1 at 4.25 Å) [4 more Cs at 4.17 to 4.21 Å]", "Tl": "4 Tl (2 at 3.21 and 2 at 3.22 Å) and 5 Cs (2 at 4.13, 2 at 4.23 and 1 at 4.25 Å)", "O1": "6 Cs at 2.78 Å [OCs₆ octahedron, angles 84 to 96°]", "O2": "6 Cs (3 at 2.82 and 3 at 2.87 Å) [OCs₆ octahedron, angles 81 to 94°]"}, "shortest_distances_of_other_pairs_Å": {"Cs–Cs": 3.73}, "lowest_mixture_of_other_formulas": [{"formula": "Cs8Tl8O", "space_group": "R-3", "share_of_atoms": 0.607, "formation_energy_eV_per_atom": -0.384, "structure_is_from": "the Materials Project"}, {"formula": "Cs3O", "space_group": "P6_3/mcm", "share_of_atoms": 0.286, "formation_energy_eV_per_atom": -0.881, "structure_is_from": "the Materials Project"}, {"formula": "Cs2O", "space_group": "R-3m", "share_of_atoms": 0.107, "formation_energy_eV_per_atom": -1.115, "structure_is_from": "the Materials Project"}], "energy_above_that_mixture_meV_per_atom": 2}, "structure": {"cell": {"a": 12.147, "c": 20.466}, "sites": [["Cs", "18h", 0.1024, 0.8976, 0.9141], ["Cs", "18h", 0.1102, 0.8898, 0.2576], ["Tl", "18h", 0.0885, 0.9115, 0.564], ["O", "3a", 0, 0, 0], ["O", "6c", 0, 0, 0.1788]], "relaxed_in": "r²SCAN", "before_relaxation": {"source": "a calculated one from the Materials Project", "space_group": "R-3m", "cell": {"a": 12.426, "c": 20.895}, "sites": [["Cs", "18h", 0.1008, 0.8992, 0.9142], ["Cs", "18h", 0.1098, 0.8902, 0.2576], ["Tl", "18h", 0.0883, 0.9117, 0.5638], ["O", "3a", 0, 0, 0], ["O", "6c", 0, 0, 0.1802]]}}, "notes_on_the_results": {"notes": ["The relaxed crystal is itself among the listed phases, one from the Materials Project, and the Materials Project or the COD lists a sample in its space group.", "The magnetic order is undecided, since a rougher run with opposed spins, which are slight within the atomic spheres, ended near or below parallel spins and wasn't followed up. DFT often gives a metal weak moments that the real one lacks, so this one's may not be real.", "The moments vanish in a run with spin–orbit coupling, so the magnetic order that is given may exist only without it."]}, "run_times": {"relaxation_and_ground_state": ["Our DFT code, r²SCAN single point, 8 runs: from 12 s (21 atoms, 50 k-points, light settings) to 3.6 min (21 atoms, 50 k-points, spin-polarised, light settings) on 4 vCPUs, summing to 11 min.", "Our DFT code, r²SCAN single point (21 atoms, 50 k-points, spin-polarised, light settings): 3 s on one H100 GPU.", "Our DFT code, r²SCAN single point (21 atoms, 50 k-points, spin-polarised, light settings): 64 s on 16 vCPUs (AMD EPYC).", "Our DFT code, r²SCAN relaxation, 2 runs (21 atoms): 80 s (50 k-points, spin-polarised, 5 steps) and 81 s (5×5×5 k-mesh, 4 steps) on 4 vCPUs (Intel Xeon 6975P-C).", "Our DFT code, r²SCAN relaxation, 2 runs (21 atoms): 4 s (5×5×5 k-mesh, spin-polarised, 2 steps) and 4 s (50 k-points, 5 steps) on one H100 GPU.", "Our DFT code, r²SCAN relaxation (21 atoms, 5×5×5 k-mesh, 2 steps): 13 s on 16 vCPUs (AMD EPYC).", "Our DFT code, r²SCAN single point with band energies (21 atoms, 5×5×5 k-mesh, bands at 51 k-points, spin-polarised): 4 s on one H100 GPU.", "Our DFT code, r²SCAN single point with band energies, 2 runs (21 atoms, 5×5×5 k-mesh, spin-polarised): 32 s (bands at 12 k-points) and 46 s (bands at 38 k-points) on 16 vCPUs (AMD EPYC).", "Our DFT code, r²SCAN single point with density of states (21 atoms, 3×3×3 k-mesh, 6×6×6 k-mesh for the density of states, spin-polarised): 17 s on 16 vCPUs (AMD EPYC).", "Our DFT code, r²SCAN+SOC single point with density of states (21 atoms, 3×3×3 k-mesh, 6×6×6 k-mesh for the density of states): 6.8 min on 16 vCPUs (AMD EPYC).", "Our DFT code, r²SCAN+SOC single point with band energies, 2 runs (21 atoms, 3×3×3 k-mesh): 3.3 min (bands at 13 k-points) and 30 min (with a search for the band edges over many further k-points) on 16 vCPUs (AMD EPYC).", "Together these used 12 vCPU-hours and 15 s of an H100."]}}